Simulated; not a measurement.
{"material": "amorphous SmYO₃ on GaN", "family": "amorphous insulators on GaN and silicon carbide", "design": {"channel": "GaN", "host": "Sm", "guest": "Y", "share": 0.5, "nitrogen": 0}, "what": "one periodic stack of partly crystallised SmYO₃ and GaN(0001), with two interfaces", "formula": "Ga120Sm20Y20H18N120O69", "method": "Quenched from the melt with the learned potential PET-MAD, and partly relaxed in r²SCAN (our DFT code) with the channel's inner planes held. The barriers use this stack's line-up, HSE06 edges for the channel, and dielectric-dependent PBE0 edges for the vibrating glass. The channel is two mirrored halves, whose backs are capped with hydrogen and face each other across a gap.", "check_against_measurements": {"summary": "Barriers for holes were compared with 18 photoemission values from three groups, mostly of simple oxides on GaN. A change of insulator within one group's values was 0.63 eV off, against 1.03 eV for predicting no change, but among the metal oxides alone it was hardly better than predicting no change. Barriers for electrons failed the same check (1.6 eV off, no better than no change), and oxynitrides, the interface's own dipole and the other properties are unchecked.", "properties": {"barrier for holes": {"bar": "missed, with an error in a change of 0.63 eV, where 0.5 was allowed and predicting no change gives 1.03", "least_change_taken_as_resolved": "0.65 eV"}}, "failed": {"barrier for electrons": "an error in a change of 1.63 eV, against a bar of 0.50 and 1.60 for predicting no change"}}, "known_limit": "Against 12 measured cases on GaN and SiC, ten of this method's conduction edges were within about 0.8 eV, as often high as low. MgO's was about 3 eV too low, and that of an oxide of Al and Ti 1.5 eV too high. So a change in the barrier for electrons between insulators was no better than predicting none. Where our DFT code holds a lanthanide's 4f shell in the core, it uses pslibrary's PAW files with an added f projector. That projector was set by agreement with VASP, so a repeat in VASP isn't wholly independent.", "caveats": ["The learned potential treated Sm as Y. DFT has Sm with its 4f shell in the core, so the edges leave out any 4f levels.", "By our own rule, a cell is partly crystallised if its cations' strongest Bragg peak is over half a perfect crystal's. Glassy ones have 0.15 to 0.4 of it, and some lie between.", "The hybrid's gaps of these glasses can miss those of real films by about 2 eV either way. Silica's is 9.9 eV against a measured 8.9 (Afanas'ev and Stesmans, 2000), and MgO's barriers on GaN are 2.3 eV for holes and 0.1 for electrons, against a measured 1.2 and 2.8 (Supardan and colleagues, 2019)."], "quench_ps": 13.8, "partly_crystallised": true, "strongest_bragg_peak_of_the_cations": 0.673, "barriers_ev": {"electrons": 0.904, "holes": 1.369}, "r2scan_gap_at_one_k_point_ev": 2.423, "largest_force_left_ev_angstrom": 0.104, "structure_from_learned_potential": {"lattice_angstrom": [[9.567, 5.524, 0.0], [-9.567, 5.524, 0.0], [0.0, 0.0, 45.806]], "sites_fractional": [["Ga", 0.0029, 0.5046, 0.6143], ["Ga", 0.1683, 0.8351, 0.6136], ["Ga", 0.9967, 0.9984, 0.6145], ["Ga", 0.1633, 0.3288, 0.6135], ["Ga", 0.3355, 0.6698, 0.6122], ["Ga", 0.3302, 0.1649, 0.6127], ["Ga", 0.499, 0.4985, 0.6036], ["Ga", 0.6659, 0.8352, 0.6135], ["Ga", 0.5015, 0.0035, 0.6137], ["Ga", 0.6711, 0.3352, 0.6135], ["Ga", 0.8329, 0.6655, 0.6131], ["Ga", 0.8337, 0.1683, 0.6123], ["N", 0.1683, 0.6682, 0.5987], ["N", 0.3336, 0.001, 0.5986], ["N", 0.1638, 0.1641, 0.5987], ["N", 0.331, 0.4985, 0.5984], ["N", 0.5017, 0.8366, 0.5987], ["N", 0.501, 0.3317, 0.5985], ["N", 0.6664, 0.6675, 0.5983], ["N", 0.8327, 0.9999, 0.5987], ["N", 0.6667, 0.1679, 0.5984], ["N", 0.8346, 0.501, 0.5987], ["N", 0.9994, 0.8335, 0.5995], ["N", 0.0019, 0.3369, 0.5992], ["Ga", 0.1661, 0.6668, 0.5563], ["Ga", 0.3333, 0.9994, 0.5563], ["Ga", 0.1658, 0.1658, 0.5563], ["Ga", 0.3305, 0.4997, 0.555], ["Ga", 0.5006, 0.8345, 0.5563], ["Ga", 0.5003, 0.3305, 0.5551], ["Ga", 0.6692, 0.6694, 0.5551], ["Ga", 0.8339, 0.0004, 0.5563], ["Ga", 0.6665, 0.1663, 0.5561], ["Ga", 0.8339, 0.5, 0.5563], ["Ga", 0.0007, 0.8341, 0.5567], ["Ga", 0.0, 0.3342, 0.5565], ["N", 0.0, 0.5, 0.5419], ["N", 0.1667, 0.8333, 0.5419], ["N", 0.0, 0.0, 0.5419], ["N", 0.1667, 0.3333, 0.5419], ["N", 0.3333, 0.6667, 0.5419], ["N", 0.3333, 0.1667, 0.5419], ["N", 0.5, 0.5, 0.5419], ["N", 0.6667, 0.8333, 0.5419], ["N", 0.5, 0.0, 0.5419], ["N", 0.6667, 0.3333, 0.5419], ["N", 0.8333, 0.6667, 0.5419], ["N", 0.8333, 0.1667, 0.5419], ["Ga", 0.0, 0.5, 0.4991], ["Ga", 0.1667, 0.8333, 0.4991], ["Ga", 0.0, 0.0, 0.4991], ["Ga", 0.1667, 0.3333, 0.4991], ["Ga", 0.3333, 0.6667, 0.4991], ["Ga", 0.3333, 0.1667, 0.4991], ["Ga", 0.5, 0.5, 0.4991], ["Ga", 0.6667, 0.8333, 0.4991], ["Ga", 0.5, 0.0, 0.4991], ["Ga", 0.6667, 0.3333, 0.4991], ["Ga", 0.8333, 0.6667, 0.4991], ["Ga", 0.8333, 0.1667, 0.4991], ["N", 0.1667, 0.6667, 0.4852], ["N", 0.3333, 1.0, 0.4852], ["N", 0.1667, 0.1667, 0.4852], ["N", 0.3333, 0.5, 0.4852], ["N", 0.5, 0.8333, 0.4852], ["N", 0.5, 0.3333, 0.4852], ["N", 0.6667, 0.6667, 0.4852], ["N", 0.8333, 1.0, 0.4852], ["N", 0.6667, 0.1667, 0.4852], ["N", 0.8333, 0.5, 0.4852], ["N", 0.0, 0.8333, 0.4852], ["N", 1.0, 0.3333, 0.4852], ["Ga", 0.1667, 0.6667, 0.4424], ["Ga", 0.3333, 1.0, 0.4424], ["Ga", 0.1667, 0.1667, 0.4424], ["Ga", 0.3333, 0.5, 0.4424], ["Ga", 0.5, 0.8333, 0.4424], ["Ga", 0.5, 0.3333, 0.4424], ["Ga", 0.6667, 0.6667, 0.4424], ["Ga", 0.8333, 1.0, 0.4424], ["Ga", 0.6667, 0.1667, 0.4424], ["Ga", 0.8333, 0.5, 0.4424], ["Ga", 0.0, 0.8333, 0.4424], ["Ga", 1.0, 0.3333, 0.4424], ["N", 0.0, 0.5, 0.4285], ["N", 0.1667, 0.8333, 0.4285], ["N", 0.0, 0.0, 0.4285], ["N", 0.1667, 0.3333, 0.4285], ["N", 0.3333, 0.6667, 0.4285], ["N", 0.3333, 0.1667, 0.4285], ["N", 0.5, 0.5, 0.4285], ["N", 0.6667, 0.8333, 0.4285], ["N", 0.5, 0.0, 0.4285], ["N", 0.6667, 0.3333, 0.4285], ["N", 0.8333, 0.6667, 0.4285], ["N", 0.8333, 0.1667, 0.4285], ["Ga", 0.0, 0.5, 0.3857], ["Ga", 0.1667, 0.8333, 0.3857], ["Ga", 0.0, 0.0, 0.3857], ["Ga", 0.1667, 0.3333, 0.3857], ["Ga", 0.3333, 0.6667, 0.3857], ["Ga", 0.3333, 0.1667, 0.3857], ["Ga", 0.5, 0.5, 0.3857], ["Ga", 0.6667, 0.8333, 0.3857], ["Ga", 0.5, 0.0, 0.3857], ["Ga", 0.6667, 0.3333, 0.3857], ["Ga", 0.8333, 0.6667, 0.3857], ["Ga", 0.8333, 0.1667, 0.3857], ["N", 0.1667, 0.6667, 0.3718], ["N", 0.3333, 1.0, 0.3718], ["N", 0.1667, 0.1667, 0.3718], ["N", 0.3333, 0.5, 0.3718], ["N", 0.5, 0.8333, 0.3718], ["N", 0.5, 0.3333, 0.3718], ["N", 0.6667, 0.6667, 0.3718], ["N", 0.8333, 1.0, 0.3718], ["N", 0.6667, 0.1667, 0.3718], ["N", 0.8333, 0.5, 0.3718], ["N", 0.0, 0.8333, 0.3718], ["N", 1.0, 0.3333, 0.3718], ["H", 0.3333, 1.0, 0.3495], ["H", 0.1667, 0.1667, 0.3495], ["H", 0.3333, 0.5, 0.3495], ["H", 0.5, 0.8333, 0.3495], ["H", 0.6667, 0.6667, 0.3495], ["H", 0.6667, 0.1667, 0.3495], ["H", 0.8333, 0.5, 0.3495], ["H", 0.0, 0.8333, 0.3495], ["H", 1.0, 0.3333, 0.3495], ["Ga", 0.0101, 0.5079, 0.9978], ["Ga", 0.176, 0.8366, 0.0015], ["Ga", 0.0027, 0.9973, 0.9995], ["Ga", 0.1696, 0.3323, 0.9996], ["Ga", 0.3389, 0.6707, 0.0004], ["Ga", 0.3343, 0.1666, 0.009], ["Ga", 0.4994, 0.5012, 0.9998], ["Ga", 0.672, 0.8383, 0.9971], ["Ga", 0.5088, 0.0042, 0.9979], ["Ga", 0.6652, 0.3311, 0.0005], ["Ga", 0.8362, 0.6647, 0.9993], ["Ga", 0.8408, 0.1778, 0.9984], ["N", 0.1728, 0.6697, 0.0148], ["N", 0.3433, 0.0043, 0.015], ["N", 0.1665, 0.1651, 0.0151], ["N", 0.3347, 0.5007, 0.0141], ["N", 0.5068, 0.8373, 0.0135], ["N", 0.5005, 0.3363, 0.0149], ["N", 0.6691, 0.6687, 0.0126], ["N", 0.8385, 0.0058, 0.0123], ["N", 0.6707, 0.1683, 0.0142], ["N", 0.8355, 0.4985, 0.0133], ["N", 0.0034, 0.8313, 0.0141], ["N", 0.0074, 0.3396, 0.0134], ["Ga", 0.1669, 0.6658, 0.0568], ["Ga", 0.3351, 0.9984, 0.0578], ["Ga", 0.1643, 0.1665, 0.0578], ["Ga", 0.3333, 0.5002, 0.0565], ["Ga", 0.5015, 0.834, 0.056], ["Ga", 0.5024, 0.336, 0.0578], ["Ga", 0.6675, 0.6679, 0.0558], ["Ga", 0.8333, 0.0008, 0.0555], ["Ga", 0.6672, 0.1663, 0.0563], ["Ga", 0.8346, 0.5002, 0.056], ["Ga", 0.0, 0.8328, 0.0565], ["Ga", 0.0005, 0.3344, 0.056], ["N", 0.0, 0.5, 0.0707], ["N", 0.1667, 0.8333, 0.0707], ["N", 0.0, 0.0, 0.0707], ["N", 0.1667, 0.3333, 0.0707], ["N", 0.3333, 0.6667, 0.0707], ["N", 0.3333, 0.1667, 0.0707], ["N", 0.5, 0.5, 0.0707], ["N", 0.6667, 0.8333, 0.0707], ["N", 0.5, 0.0, 0.0707], ["N", 0.6667, 0.3333, 0.0707], ["N", 0.8333, 0.6667, 0.0707], ["N", 0.8333, 0.1667, 0.0707], ["Ga", 0.0, 0.5, 0.1134], ["Ga", 0.1667, 0.8333, 0.1134], ["Ga", 0.0, 0.0, 0.1134], ["Ga", 0.1667, 0.3333, 0.1134], ["Ga", 0.3333, 0.6667, 0.1134], ["Ga", 0.3333, 0.1667, 0.1134], ["Ga", 0.5, 0.5, 0.1134], ["Ga", 0.6667, 0.8333, 0.1134], ["Ga", 0.5, 0.0, 0.1134], ["Ga", 0.6667, 0.3333, 0.1134], ["Ga", 0.8333, 0.6667, 0.1134], ["Ga", 0.8333, 0.1667, 0.1134], ["N", 0.1667, 0.6667, 0.1274], ["N", 0.3333, 1.0, 0.1274], ["N", 0.1667, 0.1667, 0.1274], ["N", 0.3333, 0.5, 0.1274], ["N", 0.5, 0.8333, 0.1274], ["N", 0.5, 0.3333, 0.1274], ["N", 0.6667, 0.6667, 0.1274], ["N", 0.8333, 1.0, 0.1274], ["N", 0.6667, 0.1667, 0.1274], ["N", 0.8333, 0.5, 0.1274], ["N", 0.0, 0.8333, 0.1274], ["N", 1.0, 0.3333, 0.1274], ["Ga", 0.1667, 0.6667, 0.1701], ["Ga", 0.3333, 1.0, 0.1701], ["Ga", 0.1667, 0.1667, 0.1701], ["Ga", 0.3333, 0.5, 0.1701], ["Ga", 0.5, 0.8333, 0.1701], ["Ga", 0.5, 0.3333, 0.1701], ["Ga", 0.6667, 0.6667, 0.1701], ["Ga", 0.8333, 1.0, 0.1701], ["Ga", 0.6667, 0.1667, 0.1701], ["Ga", 0.8333, 0.5, 0.1701], ["Ga", 0.0, 0.8333, 0.1701], ["Ga", 1.0, 0.3333, 0.1701], ["N", 0.0, 0.5, 0.1841], ["N", 0.1667, 0.8333, 0.1841], ["N", 0.0, 0.0, 0.1841], ["N", 0.1667, 0.3333, 0.1841], ["N", 0.3333, 0.6667, 0.1841], ["N", 0.3333, 0.1667, 0.1841], ["N", 0.5, 0.5, 0.1841], ["N", 0.6667, 0.8333, 0.1841], ["N", 0.5, 0.0, 0.1841], ["N", 0.6667, 0.3333, 0.1841], ["N", 0.8333, 0.6667, 0.1841], ["N", 0.8333, 0.1667, 0.1841], ["Ga", 0.0, 0.5, 0.2268], ["Ga", 0.1667, 0.8333, 0.2268], ["Ga", 0.0, 0.0, 0.2268], ["Ga", 0.1667, 0.3333, 0.2268], ["Ga", 0.3333, 0.6667, 0.2268], ["Ga", 0.3333, 0.1667, 0.2268], ["Ga", 0.5, 0.5, 0.2268], ["Ga", 0.6667, 0.8333, 0.2268], ["Ga", 0.5, 0.0, 0.2268], ["Ga", 0.6667, 0.3333, 0.2268], ["Ga", 0.8333, 0.6667, 0.2268], ["Ga", 0.8333, 0.1667, 0.2268], ["N", 0.1667, 0.6667, 0.2408], ["N", 0.3333, 1.0, 0.2408], ["N", 0.1667, 0.1667, 0.2408], ["N", 0.3333, 0.5, 0.2408], ["N", 0.5, 0.8333, 0.2408], ["N", 0.5, 0.3333, 0.2408], ["N", 0.6667, 0.6667, 0.2408], ["N", 0.8333, 1.0, 0.2408], ["N", 0.6667, 0.1667, 0.2408], ["N", 0.8333, 0.5, 0.2408], ["N", 0.0, 0.8333, 0.2408], ["N", 1.0, 0.3333, 0.2408], ["H", 0.3333, 1.0, 0.263], ["H", 0.1667, 0.1667, 0.263], ["H", 0.3333, 0.5, 0.263], ["H", 0.5, 0.8333, 0.263], ["H", 0.6667, 0.6667, 0.263], ["H", 0.6667, 0.1667, 0.263], ["H", 0.8333, 0.5, 0.263], ["H", 0.0, 0.8333, 0.263], ["H", 1.0, 0.3333, 0.263], ["O", 0.9486, 0.583, 0.7727], ["Y", 0.5899, 0.2432, 0.8037], ["Y", 0.7348, 0.4149, 0.8688], ["Y", 0.4885, 0.329, 0.9295], ["Sm", 0.6702, 0.669, 0.6827], ["Sm", 0.8718, 0.9202, 0.87], ["O", 0.0268, 0.9893, 0.9605], ["Sm", 0.8357, 0.8749, 0.746], ["O", 0.7111, 0.7429, 0.8903], ["O", 0.8399, 0.1773, 0.7148], ["O", 0.6911, 0.4699, 0.911], ["Sm", 0.8191, 0.0098, 0.6801], ["Y", 0.3543, 0.8318, 0.9318], ["O", 0.5397, 0.9108, 0.8992], ["O", 0.2968, 0.1884, 0.9058], ["O", 0.8896, 0.0892, 0.8985], ["O", 0.7697, 0.2571, 0.7787], ["O", 0.3328, 0.9093, 0.8531], ["O", 0.176, 0.3253, 0.6534], ["O", 0.1819, 0.3103, 0.9603], ["Y", 0.8447, 0.3377, 0.6803], ["O", 0.686, 0.8439, 0.9565], ["O", 0.4544, 0.503, 0.9021], ["O", 0.3485, 0.6692, 0.652], ["O", 0.6748, 0.83, 0.7129], ["O", 0.9535, 0.5119, 0.7129], ["O", 0.4934, 0.0093, 0.6538], ["O", 0.1812, 0.818, 0.9031], ["O", 0.7929, 0.7458, 0.7854], ["O", 0.3338, 0.1752, 0.6526], ["Sm", 0.1284, 0.6202, 0.7434], ["O", 0.3097, 0.6597, 0.7137], ["O", 0.4468, 0.5574, 0.8348], ["Sm", 0.1602, 0.6674, 0.8705], ["O", 0.8378, 0.6632, 0.9586], ["O", 0.9899, 0.005, 0.6549], ["Sm", 0.1363, 0.095, 0.8033], ["O", 0.1575, 0.9192, 0.7836], ["O", 0.4436, 0.0861, 0.7725], ["O", 0.3472, 0.673, 0.9604], ["O", 0.844, 0.2116, 0.9587], ["O", 0.3148, 0.6492, 0.8955], ["O", 0.4862, 0.4888, 0.9591], ["Sm", 0.1668, 0.1559, 0.6816], ["Y", 0.7789, 0.4942, 0.7411], ["Y", 0.7526, 0.0481, 0.8053], ["O", 0.7719, 0.518, 0.825], ["O", 0.7328, 0.227, 0.8986], ["Y", 0.6474, 0.1208, 0.7407], ["O", 0.8344, 0.1727, 0.6523], ["O", 0.172, 0.8301, 0.6538], ["O", 0.0859, 0.4292, 0.771], ["O", 0.0218, 0.9144, 0.8383], ["O", 0.198, 0.3318, 0.7157], ["O", 0.1091, 0.6639, 0.8237], ["Sm", 0.3401, 0.8291, 0.6792], ["O", 0.1448, 0.3404, 0.8992], ["O", 0.8224, 0.6854, 0.7171], ["Y", 0.7078, 0.0339, 0.9316], ["O", 0.6611, 0.9422, 0.7641], ["Y", 0.2202, 0.0127, 0.8732], ["Sm", 0.0835, 0.1442, 0.926], ["O", 0.8182, 0.6581, 0.653], ["Y", 0.9513, 0.2916, 0.8754], ["Sm", 0.6133, 0.5707, 0.8021], ["Y", 0.3011, 0.3729, 0.8662], ["Sm", 0.3988, 0.3697, 0.7405], ["Y", 0.9518, 0.4311, 0.8066], ["O", 0.5859, 0.4047, 0.7719], ["O", 0.0339, 0.9481, 0.9012], ["Sm", 0.9919, 0.6902, 0.681], ["O", 0.9555, 0.4903, 0.8854], ["O", 0.3182, 0.7199, 0.7765], ["Sm", 0.968, 0.7362, 0.807], ["O", 0.4668, 0.5742, 0.768], ["O", 0.8094, 0.2485, 0.8372], ["Y", 0.8291, 0.3958, 0.9363], ["O", 0.0197, 0.5315, 0.9583], ["O", 0.9927, 0.0371, 0.7176], ["O", 0.5526, 0.03, 0.816], ["O", 0.1614, 0.8019, 0.7152], ["Y", 0.2756, 0.4979, 0.7973], ["O", 0.6925, 0.9182, 0.8457], ["O", 0.9462, 0.0705, 0.782], ["Y", 0.5214, 0.7225, 0.873], ["Sm", 0.3325, 0.8865, 0.8052], ["Y", 0.4968, 0.1811, 0.6797], ["Sm", 0.5799, 0.0622, 0.8634], ["Y", 0.2814, 0.9932, 0.7395], ["O", 0.2472, 0.1856, 0.8428], ["Sm", 0.292, 0.4996, 0.6825], ["O", 0.9998, 0.5175, 0.6545], ["O", 0.6718, 0.331, 0.6535], ["O", 0.5442, 0.2396, 0.8522], ["Y", 0.4875, 0.7533, 0.7438], ["O", 0.1263, 0.4063, 0.8372], ["O", 0.3351, 0.1742, 0.7141], ["Sm", 0.037, 0.8158, 0.9375], ["O", 0.4783, 0.503, 0.7002], ["O", 0.4577, 0.988, 0.7148], ["O", 0.6646, 0.3002, 0.7142], ["O", 0.2141, 0.8613, 0.9627], ["Sm", 0.0244, 0.2312, 0.7449], ["O", 0.6331, 0.3172, 0.9612], ["O", 0.2431, 0.2903, 0.7771], ["Sm", 0.2911, 0.4966, 0.9326], ["O", 0.6725, 0.8278, 0.6532], ["O", 0.5221, 0.0005, 0.9581], ["Y", 0.6671, 0.6572, 0.9338]]}, "structure_after_r2scan": {"lattice_angstrom": [[9.567, 5.524, 0.0], [-9.567, 5.524, 0.0], [0.0, 0.0, 45.806]], "sites_fractional": [["Ga", 0.0027, 0.5035, 0.6138], ["Ga", 0.1669, 0.8343, 0.6128], ["Ga", 0.9953, 0.9962, 0.6137], ["Ga", 0.1587, 0.3256, 0.6129], ["Ga", 0.3344, 0.6708, 0.6124], ["Ga", 0.3284, 0.1652, 0.6113], ["Ga", 0.4973, 0.4984, 0.6038], ["Ga", 0.6634, 0.8349, 0.6124], ["Ga", 0.5007, 0.0057, 0.6145], ["Ga", 0.6717, 0.3375, 0.6126], ["Ga", 0.8305, 0.6658, 0.6121], ["Ga", 0.8318, 0.1675, 0.6117], ["N", 0.1675, 0.6676, 0.5984], ["N", 0.3333, 0.001, 0.5985], ["N", 0.1614, 0.1628, 0.5979], ["N", 0.3286, 0.4978, 0.5989], ["N", 0.4992, 0.8385, 0.5987], ["N", 0.5007, 0.3326, 0.598], ["N", 0.664, 0.6675, 0.5976], ["N", 0.8317, 0.9996, 0.5983], ["N", 0.6648, 0.1682, 0.5983], ["N", 0.8358, 0.5024, 0.5982], ["N", 0.9983, 0.8323, 0.5988], ["N", 0.9991, 0.3357, 0.5985], ["Ga", 0.166, 0.6667, 0.5562], ["Ga", 0.3336, 0.9993, 0.5562], ["Ga", 0.1652, 0.1656, 0.5559], ["Ga", 0.3301, 0.4997, 0.5553], ["Ga", 0.5001, 0.835, 0.5563], ["Ga", 0.5005, 0.3311, 0.5549], ["Ga", 0.6687, 0.6691, 0.5548], ["Ga", 0.8339, 0.0004, 0.5561], ["Ga", 0.6659, 0.1661, 0.5561], ["Ga", 0.8343, 0.5003, 0.5561], ["Ga", 0.0005, 0.834, 0.5563], ["Ga", 0.9995, 0.3341, 0.5562], ["N", 0.0, 0.5, 0.5419], ["N", 0.1667, 0.8333, 0.5419], ["N", 0.0, 0.0, 0.5419], ["N", 0.1667, 0.3333, 0.5419], ["N", 0.3333, 0.6667, 0.5419], ["N", 0.3333, 0.1667, 0.5419], ["N", 0.5, 0.5, 0.5419], ["N", 0.6667, 0.8333, 0.5419], ["N", 0.5, 0.0, 0.5419], ["N", 0.6667, 0.3333, 0.5419], ["N", 0.8333, 0.6667, 0.5419], ["N", 0.8333, 0.1667, 0.5419], ["Ga", 0.0, 0.5, 0.4991], ["Ga", 0.1667, 0.8333, 0.4991], ["Ga", 0.0, 0.0, 0.4991], ["Ga", 0.1667, 0.3333, 0.4991], ["Ga", 0.3333, 0.6667, 0.4991], ["Ga", 0.3333, 0.1667, 0.4991], ["Ga", 0.5, 0.5, 0.4991], ["Ga", 0.6667, 0.8333, 0.4991], ["Ga", 0.5, 0.0, 0.4991], ["Ga", 0.6667, 0.3333, 0.4991], ["Ga", 0.8333, 0.6667, 0.4991], ["Ga", 0.8333, 0.1667, 0.4991], ["N", 0.1667, 0.6667, 0.4852], ["N", 0.3333, 1.0, 0.4852], ["N", 0.1667, 0.1667, 0.4852], ["N", 0.3333, 0.5, 0.4852], ["N", 0.5, 0.8333, 0.4852], ["N", 0.5, 0.3333, 0.4852], ["N", 0.6667, 0.6667, 0.4852], ["N", 0.8333, 1.0, 0.4852], ["N", 0.6667, 0.1667, 0.4852], ["N", 0.8333, 0.5, 0.4852], ["N", 0.0, 0.8333, 0.4852], ["N", 1.0, 0.3333, 0.4852], ["Ga", 0.1667, 0.6667, 0.4424], ["Ga", 0.3333, 1.0, 0.4424], ["Ga", 0.1667, 0.1667, 0.4424], ["Ga", 0.3333, 0.5, 0.4424], ["Ga", 0.5, 0.8333, 0.4424], ["Ga", 0.5, 0.3333, 0.4424], ["Ga", 0.6667, 0.6667, 0.4424], ["Ga", 0.8333, 1.0, 0.4424], ["Ga", 0.6667, 0.1667, 0.4424], ["Ga", 0.8333, 0.5, 0.4424], ["Ga", 0.0, 0.8333, 0.4424], ["Ga", 1.0, 0.3333, 0.4424], ["N", 0.0, 0.5, 0.4285], ["N", 0.1667, 0.8333, 0.4285], ["N", 0.0, 0.0, 0.4285], ["N", 0.1667, 0.3333, 0.4285], ["N", 0.3333, 0.6667, 0.4285], ["N", 0.3333, 0.1667, 0.4285], ["N", 0.5, 0.5, 0.4285], ["N", 0.6667, 0.8333, 0.4285], ["N", 0.5, 0.0, 0.4285], ["N", 0.6667, 0.3333, 0.4285], ["N", 0.8333, 0.6667, 0.4285], ["N", 0.8333, 0.1667, 0.4285], ["Ga", 0.0, 0.5, 0.3857], ["Ga", 0.1667, 0.8333, 0.3857], ["Ga", 0.0, 0.0, 0.3857], ["Ga", 0.1667, 0.3333, 0.3857], ["Ga", 0.3333, 0.6667, 0.3857], ["Ga", 0.3333, 0.1667, 0.3857], ["Ga", 0.5, 0.5, 0.3857], ["Ga", 0.6667, 0.8333, 0.3857], ["Ga", 0.5, 0.0, 0.3857], ["Ga", 0.6667, 0.3333, 0.3857], ["Ga", 0.8333, 0.6667, 0.3857], ["Ga", 0.8333, 0.1667, 0.3857], ["N", 0.1667, 0.6667, 0.3718], ["N", 0.3333, 1.0, 0.3718], ["N", 0.1667, 0.1667, 0.3718], ["N", 0.3333, 0.5, 0.3718], ["N", 0.5, 0.8333, 0.3718], ["N", 0.5, 0.3333, 0.3718], ["N", 0.6667, 0.6667, 0.3718], ["N", 0.8333, 1.0, 0.3718], ["N", 0.6667, 0.1667, 0.3718], ["N", 0.8333, 0.5, 0.3718], ["N", 0.0, 0.8333, 0.3718], ["N", 1.0, 0.3333, 0.3718], ["H", 0.3333, 1.0, 0.3495], ["H", 0.1667, 0.1667, 0.3495], ["H", 0.3333, 0.5, 0.3495], ["H", 0.5, 0.8333, 0.3495], ["H", 0.6667, 0.6667, 0.3495], ["H", 0.6667, 0.1667, 0.3495], ["H", 0.8333, 0.5, 0.3495], ["H", 0.0, 0.8333, 0.3495], ["H", 1.0, 0.3333, 0.3495], ["Ga", 0.0071, 0.5061, 0.9979], ["Ga", 0.1744, 0.8358, 0.0018], ["Ga", 0.9987, 0.9934, 0.0002], ["Ga", 0.1673, 0.3283, 0.0009], ["Ga", 0.3365, 0.6705, 0.0014], ["Ga", 0.3322, 0.1647, 0.009], ["Ga", 0.4976, 0.5008, 0.0004], ["Ga", 0.6693, 0.8357, 0.9973], ["Ga", 0.507, 0.0024, 0.998], ["Ga", 0.6622, 0.3284, 0.0009], ["Ga", 0.8311, 0.6602, 0.9998], ["Ga", 0.8391, 0.1757, 0.9982], ["N", 0.1695, 0.668, 0.015], ["N", 0.3421, 0.003, 0.0151], ["N", 0.1635, 0.1605, 0.0157], ["N", 0.3323, 0.4994, 0.0144], ["N", 0.5056, 0.8364, 0.0138], ["N", 0.4984, 0.3351, 0.015], ["N", 0.667, 0.6676, 0.0132], ["N", 0.8354, 0.0037, 0.0125], ["N", 0.6696, 0.1665, 0.0141], ["N", 0.8329, 0.4953, 0.0136], ["N", 0.0003, 0.8272, 0.0142], ["N", 0.0052, 0.3379, 0.0135], ["Ga", 0.1663, 0.6656, 0.0569], ["Ga", 0.3351, 0.9983, 0.0578], ["Ga", 0.1641, 0.1659, 0.0581], ["Ga", 0.3331, 0.5002, 0.0567], ["Ga", 0.5016, 0.8342, 0.0561], ["Ga", 0.502, 0.3358, 0.0579], ["Ga", 0.6673, 0.668, 0.056], ["Ga", 0.8326, 0.0007, 0.0555], ["Ga", 0.6672, 0.1659, 0.0562], ["Ga", 0.8342, 0.4998, 0.0561], ["Ga", 0.9995, 0.832, 0.0565], ["Ga", 0.9998, 0.3342, 0.056], ["N", 0.0, 0.5, 0.0707], ["N", 0.1667, 0.8333, 0.0707], ["N", 0.0, 0.0, 0.0707], ["N", 0.1667, 0.3333, 0.0707], ["N", 0.3333, 0.6667, 0.0707], ["N", 0.3333, 0.1667, 0.0707], ["N", 0.5, 0.5, 0.0707], ["N", 0.6667, 0.8333, 0.0707], ["N", 0.5, 0.0, 0.0707], ["N", 0.6667, 0.3333, 0.0707], ["N", 0.8333, 0.6667, 0.0707], ["N", 0.8333, 0.1667, 0.0707], ["Ga", 0.0, 0.5, 0.1134], ["Ga", 0.1667, 0.8333, 0.1134], ["Ga", 0.0, 0.0, 0.1134], ["Ga", 0.1667, 0.3333, 0.1134], ["Ga", 0.3333, 0.6667, 0.1134], ["Ga", 0.3333, 0.1667, 0.1134], ["Ga", 0.5, 0.5, 0.1134], ["Ga", 0.6667, 0.8333, 0.1134], ["Ga", 0.5, 0.0, 0.1134], ["Ga", 0.6667, 0.3333, 0.1134], ["Ga", 0.8333, 0.6667, 0.1134], ["Ga", 0.8333, 0.1667, 0.1134], ["N", 0.1667, 0.6667, 0.1274], ["N", 0.3333, 1.0, 0.1274], ["N", 0.1667, 0.1667, 0.1274], ["N", 0.3333, 0.5, 0.1274], ["N", 0.5, 0.8333, 0.1274], ["N", 0.5, 0.3333, 0.1274], ["N", 0.6667, 0.6667, 0.1274], ["N", 0.8333, 1.0, 0.1274], ["N", 0.6667, 0.1667, 0.1274], ["N", 0.8333, 0.5, 0.1274], ["N", 0.0, 0.8333, 0.1274], ["N", 1.0, 0.3333, 0.1274], ["Ga", 0.1667, 0.6667, 0.1701], ["Ga", 0.3333, 1.0, 0.1701], ["Ga", 0.1667, 0.1667, 0.1701], ["Ga", 0.3333, 0.5, 0.1701], ["Ga", 0.5, 0.8333, 0.1701], ["Ga", 0.5, 0.3333, 0.1701], ["Ga", 0.6667, 0.6667, 0.1701], ["Ga", 0.8333, 1.0, 0.1701], ["Ga", 0.6667, 0.1667, 0.1701], ["Ga", 0.8333, 0.5, 0.1701], ["Ga", 0.0, 0.8333, 0.1701], ["Ga", 1.0, 0.3333, 0.1701], ["N", 0.0, 0.5, 0.1841], ["N", 0.1667, 0.8333, 0.1841], ["N", 0.0, 0.0, 0.1841], ["N", 0.1667, 0.3333, 0.1841], ["N", 0.3333, 0.6667, 0.1841], ["N", 0.3333, 0.1667, 0.1841], ["N", 0.5, 0.5, 0.1841], ["N", 0.6667, 0.8333, 0.1841], ["N", 0.5, 0.0, 0.1841], ["N", 0.6667, 0.3333, 0.1841], ["N", 0.8333, 0.6667, 0.1841], ["N", 0.8333, 0.1667, 0.1841], ["Ga", 0.0, 0.5, 0.2268], ["Ga", 0.1667, 0.8333, 0.2268], ["Ga", 0.0, 0.0, 0.2268], ["Ga", 0.1667, 0.3333, 0.2268], ["Ga", 0.3333, 0.6667, 0.2268], ["Ga", 0.3333, 0.1667, 0.2268], ["Ga", 0.5, 0.5, 0.2268], ["Ga", 0.6667, 0.8333, 0.2268], ["Ga", 0.5, 0.0, 0.2268], ["Ga", 0.6667, 0.3333, 0.2268], ["Ga", 0.8333, 0.6667, 0.2268], ["Ga", 0.8333, 0.1667, 0.2268], ["N", 0.1667, 0.6667, 0.2408], ["N", 0.3333, 1.0, 0.2408], ["N", 0.1667, 0.1667, 0.2408], ["N", 0.3333, 0.5, 0.2408], ["N", 0.5, 0.8333, 0.2408], ["N", 0.5, 0.3333, 0.2408], ["N", 0.6667, 0.6667, 0.2408], ["N", 0.8333, 1.0, 0.2408], ["N", 0.6667, 0.1667, 0.2408], ["N", 0.8333, 0.5, 0.2408], ["N", 0.0, 0.8333, 0.2408], ["N", 1.0, 0.3333, 0.2408], ["H", 0.3333, 1.0, 0.263], ["H", 0.1667, 0.1667, 0.263], ["H", 0.3333, 0.5, 0.263], ["H", 0.5, 0.8333, 0.263], ["H", 0.6667, 0.6667, 0.263], ["H", 0.6667, 0.1667, 0.263], ["H", 0.8333, 0.5, 0.263], ["H", 0.0, 0.8333, 0.263], ["H", 1.0, 0.3333, 0.263], ["O", 0.9103, 0.556, 0.7737], ["Y", 0.5693, 0.2314, 0.8041], ["Y", 0.711, 0.395, 0.8702], ["Y", 0.4766, 0.3232, 0.9318], ["Sm", 0.6439, 0.6519, 0.6814], ["Sm", 0.8728, 0.9151, 0.8666], ["O", 0.0092, 0.9746, 0.9613], ["Sm", 0.8235, 0.8555, 0.7473], ["O", 0.7115, 0.7335, 0.8886], ["O", 0.8401, 0.1761, 0.7129], ["O", 0.6753, 0.4585, 0.9119], ["Sm", 0.8134, 0.9997, 0.6795], ["Y", 0.3508, 0.8306, 0.9319], ["O", 0.5361, 0.8977, 0.9006], ["O", 0.2891, 0.1836, 0.908], ["O", 0.8746, 0.0781, 0.8965], ["O", 0.7543, 0.2415, 0.7775], ["O", 0.3295, 0.8959, 0.8552], ["O", 0.149, 0.3084, 0.6524], ["O", 0.1818, 0.299, 0.9623], ["Y", 0.8424, 0.3329, 0.6795], ["O", 0.6796, 0.837, 0.9567], ["O", 0.4475, 0.5004, 0.9027], ["O", 0.3456, 0.672, 0.6522], ["O", 0.6559, 0.8173, 0.7125], ["O", 0.9463, 0.5074, 0.7129], ["O", 0.4951, 0.0233, 0.6552], ["O", 0.1793, 0.8153, 0.9036], ["O", 0.7684, 0.7492, 0.7928], ["O", 0.3312, 0.1822, 0.6506], ["Sm", 0.1124, 0.6361, 0.7473], ["O", 0.293, 0.6546, 0.7158], ["O", 0.4238, 0.5502, 0.8363], ["Sm", 0.1455, 0.6524, 0.8707], ["O", 0.8199, 0.6439, 0.9594], ["O", 0.9836, 0.9889, 0.6538], ["Sm", 0.1508, 0.0929, 0.8031], ["O", 0.1128, 0.8606, 0.7762], ["O", 0.3565, 0.097, 0.7854], ["O", 0.3428, 0.678, 0.9618], ["O", 0.8451, 0.2066, 0.9582], ["O", 0.308, 0.6427, 0.896], ["O", 0.4839, 0.4899, 0.96], ["Sm", 0.1594, 0.1463, 0.6821], ["Y", 0.7599, 0.4714, 0.7401], ["Y", 0.7399, 0.0328, 0.8049], ["O", 0.7508, 0.4888, 0.8257], ["O", 0.7173, 0.217, 0.899], ["Y", 0.658, 0.1143, 0.7388], ["O", 0.8256, 0.1679, 0.6513], ["O", 0.1704, 0.8292, 0.6526], ["O", 0.0712, 0.4307, 0.7725], ["O", 0.0502, 0.8992, 0.8396], ["O", 0.1799, 0.3157, 0.7163], ["O", 0.0988, 0.6437, 0.8219], ["Sm", 0.3387, 0.8337, 0.681], ["O", 0.1266, 0.3394, 0.9008], ["O", 0.795, 0.6614, 0.7177], ["Y", 0.7012, 0.0259, 0.932], ["O", 0.6703, 0.9414, 0.7623], ["Y", 0.2204, 0.0099, 0.8751], ["Sm", 0.0696, 0.1355, 0.9267], ["O", 0.8065, 0.6557, 0.6514], ["Y", 0.9359, 0.283, 0.8759], ["Sm", 0.5887, 0.5546, 0.8039], ["Y", 0.28, 0.3724, 0.8676], ["Sm", 0.3861, 0.3673, 0.741], ["Y", 0.929, 0.4147, 0.8075], ["O", 0.5736, 0.3923, 0.7709], ["O", 0.0263, 0.9398, 0.9007], ["Sm", 0.982, 0.6863, 0.6801], ["O", 0.9323, 0.4787, 0.8868], ["O", 0.3123, 0.7167, 0.7786], ["Sm", 0.9436, 0.7162, 0.8085], ["O", 0.4556, 0.5737, 0.768], ["O", 0.7915, 0.2279, 0.8372], ["Y", 0.8194, 0.39, 0.9365], ["O", 0.0131, 0.528, 0.9582], ["O", 0.9826, 0.0222, 0.7187], ["O", 0.5357, 0.0192, 0.8106], ["O", 0.1556, 0.8134, 0.7133], ["Y", 0.2595, 0.5034, 0.7988], ["O", 0.6705, 0.9029, 0.8452], ["O", 0.9435, 0.0603, 0.7857], ["Y", 0.5138, 0.7125, 0.8742], ["Sm", 0.3017, 0.8745, 0.8073], ["Y", 0.4965, 0.2016, 0.6773], ["Sm", 0.5714, 0.0445, 0.8625], ["Y", 0.2729, 0.9899, 0.7412], ["O", 0.2061, 0.1758, 0.8474], ["Sm", 0.2555, 0.4889, 0.6824], ["O", 0.0051, 0.5119, 0.6542], ["O", 0.6772, 0.3434, 0.6526], ["O", 0.5197, 0.2218, 0.8517], ["Y", 0.474, 0.7597, 0.745], ["O", 0.1084, 0.4036, 0.8397], ["O", 0.3362, 0.1652, 0.7136], ["Sm", 0.025, 0.8005, 0.9379], ["O", 0.4459, 0.4704, 0.6948], ["O", 0.4452, 0.9554, 0.7269], ["O", 0.6566, 0.2828, 0.7125], ["O", 0.2124, 0.8634, 0.963], ["Sm", 0.013, 0.2259, 0.7484], ["O", 0.625, 0.3082, 0.9618], ["O", 0.2294, 0.2986, 0.7788], ["Sm", 0.2823, 0.4931, 0.9351], ["O", 0.658, 0.8229, 0.6518], ["O", 0.5197, 0.9984, 0.9582], ["Y", 0.6604, 0.6512, 0.933]]}, "definitions": "The barrier for holes is the channel's valence edge less the insulator's, and that for electrons is the insulator's conduction edge less the channel's. By our own rule, the glass's valence edge passes over one filled level for every 20 anions, which in oxides usually puts it 0.2 to 0.7 eV under the highest, and with nitrogen can put it further. Its conduction edge passes over up to as many empty levels that are spread over fewer than ten atoms.", "run_times": ["r²SCAN and HSE06 on the channel's crystal in our DFT code (4 atoms): 11 s on 16 vCPUs (Intel Xeon).", "melt, quench and vibrations of the glass with PET-MAD, 6 runs (95 atoms): 977 to 1,296 s each on 4 vCPUs (AMD EPYC, Intel Xeon).", "r²SCAN relaxation of the glass in our DFT code, 6 runs (95 atoms): 99 to 874 s each on 16 vCPUs (AMD EPYC, Intel Xeon).", "levels of the glass in our DFT code, once with HSE06 and twice with dielectric-dependent PBE0, 6 runs (95 atoms): 330 to 660 s each on 16 vCPUs (Intel Xeon).", "melt and quench of the insulator on the channel with PET-MAD, 10 runs (277 atoms): 821 to 1,346 s each on 16 vCPUs (AMD EPYC).", "r²SCAN relaxation of the stack in our DFT code, 10 runs (367 atoms): 501 to 1,569 s each on 16 vCPUs (AMD EPYC, Intel Xeon)."]}